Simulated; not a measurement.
{"formula": "C6H8ClCuN2", "space_group": "C2/c", "property": "relaxed structure and formation energy", "method": {"name": "r²SCAN+rVV10", "program": "dft", "known_error": "On molecular and organic crystals with hydrogen in our tests, none with a Hubbard U, it put 14 formation energies 0.1 eV per atom below their measured enthalpies, and made volumes 5% too small, on average. Its competing phases and elements may have used any of our builds. Put on one zero, their energies agreed within 0.13 meV per atom in nine of ten, but about one magnetic run in fifty ended in another state."}, "notes": ["The hull is built from a list of measured and predicted phases of these elements, in the same method. Most of those were relaxed by a learned potential and then loosely by DFT, which in a few left the potential's cell as it was.", "In our tests the cohesive energies of 22 transition metals missed by 0.4 eV per atom on average, and a compound carries its elements' errors in proportion.", "The formation energy leaves out zero-point energy, which matters with so much hydrogen.", "An organic compound can lie far above the hull and still keep, since its bonds change only over high barriers.", "The groups are judged by their atoms' distances, and leave out bonds to metals.", "A label such as N1 counts that element's sites, in the structure's order.", "The formation energy is relative to N₂ molecules, H₂ molecules, fcc Cu, graphite and Cl₂ molecules.", "Our list of phases has no other structure of this formula, so none was compared.", "r²SCAN binds monovalent Cu in halides too weakly against divalent Cu and the metal, by 0.3 to 0.5 eV for each Cu atom in our tests against measurement. So it makes the real CuCl, CuBr and CuI unstable, and halides with less Cu too stable.", "r²SCAN+rVV10 puts Cu's and Ag's filled d levels too high, so such a compound's gap is typically 0.6 to 1.1 eV too narrow, and can close."], "values": {"formation_energy_eV_per_atom": -0.145, "energy_above_hull_meV_per_atom": 190, "cohesive_energy_eV_per_atom": 4.59, "band_gap_eV": 1.49, "gap_is_direct": true, "least_direct_gap_eV": 1.49, "density_g_per_cm3": 1.93, "volume_Å3_per_atom": 9.9, "magnetic_order": "none", "covalent_groups_of_non_metals_per_formula_unit": {"C6H8N2": 1}, "dimensions_of_bonding": 2, "is_polar": false, "nearest_neighbours_Å": {"H–C": 1.08, "N–C": 1.35, "N–Cu": 1.93, "Cu–Cl": 2.36}, "neighbours": {"N1 and N2": "2 C at 1.35 Å (117° apart) and 1 Cu at 1.93 to 1.96 Å", "H1, H2, H3, H4, H5, H6, H7 and H8": "1 C at 1.08 to 1.10 Å", "Cu": "2 N at 1.93 and 1.96 Å (137° apart) and 2 Cl at 2.36 and 2.48 Å [CuN₂Cl₂, with angles of 93 to 137°]", "C1 and C2": "3 H at 1.09 to 1.10 Å and 1 C at 1.49 Å", "C3 and C4": "1 N at 1.35 Å and 2 C at 1.41 to 1.49 Å", "C5 and C6": "1 H at 1.08 Å, 1 N at 1.35 Å and 1 C at 1.37 Å (N–C–C 122°)", "Cl": "2 Cu at 2.36 and 2.48 Å (84° apart)"}, "shortest_distances_of_other_pairs_Å": {"Cu–Cu": 3.23}, "lowest_mixture_of_other_formulas": [{"formula": "NH4Cl", "space_group": "P-43m", "share_of_atoms": 0.333, "formation_energy_eV_per_atom": -0.706, "structure_is_from": "the Materials Project"}, {"formula": "C", "share_of_atoms": 0.319}, {"formula": "NH3", "space_group": "P2_13", "share_of_atoms": 0.222, "formation_energy_eV_per_atom": -0.365, "structure_is_from": "the Materials Project"}, {"formula": "CH4", "space_group": "I-43m", "share_of_atoms": 0.069, "formation_energy_eV_per_atom": -0.258, "structure_is_from": "the Materials Project"}, {"formula": "Cu", "share_of_atoms": 0.056}], "energy_above_that_mixture_meV_per_atom": 190}, "measured": ["Measured at 200 K: a = 19.106 Å, b = 7.149 Å, c = 12.558 Å and β = 118.47° (Jess and Näther, Inorganic Chemistry, 2006; COD 4332719). The relaxed volume is 5.4% smaller. In the measured cell, the relaxed fractional coordinates put every atom but H within 0.07 Å of its measured place, and every H within 0.23 Å. A measured place of H is often rough, above all where it was found with X-rays, which hardly see H and put it too near the atom that it is bonded to.", "Measured: volume 10.47 Å³/atom (200 K, diffraction)."], "structure": {"cell": {"a": 18.705, "b": 6.97, "c": 12.394, "beta": 118.03}, "sites": [["N", "8f", 0.1305, 0.0889, 0.0436], ["N", "8f", 0.1385, 0.061, 0.7577], ["H", "8f", 0.0083, 0.2374, 0.0888], ["H", "8f", -0.007, 0.3233, 0.6074], ["H", "8f", 0.0378, 0.0787, 0.3493], ["H", "8f", 0.0816, 0.3972, 0.7406], ["H", "8f", 0.0706, 0.4462, 0.5929], ["H", "8f", 0.0851, 0.2983, 0.4173], ["H", "8f", 0.196, 0.3192, 0.1497], ["H", "8f", 0.2014, 0.189, 0.3413], ["Cu", "8f", 0.1623, 0.1529, 0.9181], ["C", "8f", 0.049, 0.1787, 0.4232], ["C", "8f", 0.0589, 0.3412, 0.6482], ["C", "8f", 0.0937, 0.0777, 0.5423], ["C", "8f", 0.0985, 0.1547, 0.6504], ["C", "8f", 0.168, 0.1835, 0.1507], ["C", "8f", 0.1714, 0.1111, 0.2559], ["Cl", "8f", 0.1996, 0.4784, 0.9585]], "relaxed_in": "r²SCAN+rVV10", "before_relaxation": {"source": "a measured one from the Crystallography Open Database", "space_group": "C2/c", "cell": {"a": 19.106, "b": 7.149, "c": 12.558, "beta": 118.47}, "sites": [["N", "8f", 0.1319, 0.0832, 0.0454], ["N", "8f", 0.1392, 0.0606, 0.7567], ["H", "8f", 0.0001, 0.2187, 0.0866], ["H", "8f", 0.0035, 0.3203, 0.6048], ["H", "8f", 0.0451, 0.0948, 0.3589], ["H", "8f", 0.0775, 0.3733, 0.7329], ["H", "8f", 0.0781, 0.4296, 0.61], ["H", "8f", 0.0828, 0.2888, 0.425], ["H", "8f", 0.193, 0.2941, 0.1544], ["H", "8f", 0.1976, 0.177, 0.3284], ["Cu", "8f", 0.1654, 0.1584, 0.9204], ["C", "8f", 0.0521, 0.1789, 0.4249], ["C", "8f", 0.0615, 0.3346, 0.6495], ["C", "8f", 0.096, 0.0782, 0.5436], ["C", "8f", 0.1, 0.1526, 0.6509], ["C", "8f", 0.1687, 0.1769, 0.1516], ["C", "8f", 0.1718, 0.1065, 0.2556], ["Cl", "8f", 0.1971, 0.4775, 0.9573]]}}, "notes_on_the_results": {"notes": ["DFT reaches this structure both by itself and after a learned potential has taken the relaxation's first steps. No distortion of lower symmetry was looked for, except any that an order of spins or orbitals brings, so the crystal may be unstable against one.", "Its volume ends 5% smaller than in the measured structure from which it began. The calculation leaves out thermal and zero-point expansion.", "Through its 2 N and 2 Cl, Cu shares an edge with 1 Cu. That count leaves out C.", "The strongest bonds, judged by their lengths, form layers, and the shortest contact between those is H–H at 2.19 Å. Between atoms other than H it is C–C at 3.33 Å.", "The relaxed crystal is itself among the listed phases, and the Materials Project or the COD lists a sample in its space group.", "No moments survive from a start with parallel spins.", "The band gap is direct, at the zone-boundary point k = (1, 0, 0). Here k is in the reciprocal axes of the conventional cell."]}, "run_times": {"relaxation_and_ground_state": ["The learned potential PET-MAD, first guess at the structure, which DFT may not use (72 atoms): 28 s on 4 vCPUs (AMD EPYC).", "r²SCAN+rVV10 single point, 2 runs (72 atoms, 16 k-points, spin-polarised): 17 to 19 s each on 16 vCPUs (AMD EPYC).", "r²SCAN+rVV10 relaxation, 4 runs (72 atoms): from 21 s (12 k-points, 7 steps) to 39 s (16 k-points, 12 steps) on 16 vCPUs (AMD EPYC), summing to 1.8 min.", "r²SCAN+rVV10 single point with band energies, 2 runs (72 atoms, 24 k-points): 20 s (bands at 23 k-points) and 23 s (bands at 52 k-points) on 16 vCPUs (AMD EPYC).", "Together these used 52 vCPU-minutes."]}}